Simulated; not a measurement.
{"formula": "La2Rh4Sb3Te", "space_group": "P-4m2", "property": "Mössbauer parameters", "of": {"nucleus": "121Sb"}, "method": {"name": "r²SCAN", "program": "dft", "known_error": "In our tests its isomer shifts missed 16 measured ones by 0.5 mm/s on average, and its quadrupole couplings missed 83 measured ones of various elements, three of them Sb's, by 10% in the median."}, "notes": ["The parameters are for atoms at rest. Velocities are for the γ ray of 37.13 keV. The coupling is eQVzz, for the ground level's tabulated quadrupole moment Q of −543 mb (Stone, IAEA, INDC(NDS)-0833, 2021). A site's number counts its element's sites in the structure's order.", "The hyperfine field rests on the calculated magnetic order, leaves out its orbital and dipolar parts, and isn't given as a value. At Sb in Pd₂MnSb it was 15% too large (Phys. Rev. C 13, OSTI 7362589).", "The isomer shift is against InSb, from the density at the nucleus by a straight line that is fitted to the measured shifts of 16 sites. In our tests that line put InSb itself at +0.47 mm/s, and not at zero. How well it ranks similar crystals hasn't been tested.", "Spin–orbit coupling is left out, which can move the gradients at and beside Sb and Te. In our tests it moved some heavy elements' by next to nothing, and Bi's in Bi₂Se₃ by over half.", "The gradients are those of the magnetic state, whose order, uneven filling of the orbitals or slight distortion can give a site a gradient or an asymmetry that the structure's symmetry forbids.", "The remaining notes are on the crystal's structure and ground state.", "The magnetic orders were compared without spin–orbit coupling, which is strong on Rh, and can change which is lowest."], "caution": "Some of these results are doubtful; see the notes after them.", "structure": {"cell": {"a": 4.606, "c": 10.361}, "sites": [["La", "2g", 0, 0.5, 0.2444], ["Rh", "1a", 0, 0, 0], ["Rh", "1b", 0.5, 0.5, 0], ["Rh", "2g", 0, 0.5, 0.6188], ["Sb", "1c", 0.5, 0.5, 0.5], ["Sb", "2g", 0, 0.5, 0.8693], ["Te", "1d", 0, 0, 0.5]], "relaxed_in": "r²SCAN", "starting_structure": "a calculated one from the Alexandria database"}, "values": {"sites": {"Sb1": {"isomer_shift_mm_per_s": 0.44, "quadrupole_coupling_mm_per_s": 6.99, "Vzz_1e21_V_per_m2": -15.9, "asymmetry": 0, "Vzz_axis": "along c", "contact_hyperfine_field_T": null}, "Sb2": {"isomer_shift_mm_per_s": 2.11, "quadrupole_coupling_mm_per_s": 0.97, "Vzz_1e21_V_per_m2": -2.2, "asymmetry": 0.78, "Vzz_axis": "along c (towards a neighbouring Rh)", "contact_hyperfine_field_T": null}}, "mean_isomer_shift_mm_per_s": 1.55}, "ground_state": {"method": "r²SCAN", "program": "dft", "energy_above_hull_meV_per_atom": 83, "magnetic_order": "antiferromagnetic", "kind_of_order_is_decided_in_this_method": false}, "notes_on_the_results": {"notes": ["At Sb1 the calculation gives a contact hyperfine field of zero.", "At Sb2, a coarser mesh of k-points changes the quadrupole coupling by 0.05 mm/s.", "At Sb2 the calculation gives a contact hyperfine field of size 6.9 T.", "By Löwdin's projections, Sb1's valence shell holds 1.59 s and 3.36 p electrons, of which the p orbital along the axis of Vzz holds 1.25 electrons, and the two across it 1.06 each on average; Sb2's valence shell holds 1.50 s and 3.47 p electrons, of which the p orbital along the axis of Vzz holds 1.15 electrons, and the two across it 1.16 each on average. These counts move charge from anions to cations, so they compare only between sites with like neighbours, and to about 0.03 electron. In our tests an imbalance of under 0.2 electron followed the gradient poorly. In a few test crystals an s electron was worth about −19 mm/s of shift, and a p electron +1.", "The remaining notes are on the crystal's structure and ground state.", "The magnetic order is undecided, since the lowest states are too close to rank with confidence. DFT often gives a metal weak moments that the real one lacks, so this one's may not be real."]}, "run_times": {"this_property": ["r²SCAN single point with electric field gradients, 2 runs (20 atoms, spin-polarised): 37 s (256 k-points) and 84 s (484 k-points) on 16 vCPUs (AMD EPYC).", "r²SCAN single point (20 atoms, 256 k-points, spin-polarised): 63 s on 16 vCPUs (AMD EPYC).", "Together these used 49 vCPU-minutes."]}}